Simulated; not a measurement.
{"what": "The least recoil energy that knocks MgF₄ off a surface, as in sputtering and in the ion step of plasma atomic layer etching", "surface": "bare MgO(100), then modified (O replaced by 2 F: 12 in the cell, or 8.5 per nm²)", "kick": "It's given to the group MgF₄, led by its Mg, with ligands that it shared with its neighbours, along the outward normal. All its atoms get the same velocity, whereas a real collision usually hits one. Of a recoil of the Mg alone, only 24% would be the motion of the group as a whole, so its threshold could be quite different.", "series": "Other records change the material, its ending, the modifier, its coverage, the kicked atoms or the angle.", "method": "Born–Oppenheimer molecular dynamics in plane-wave PAW DFT, with r²SCAN in VASP, a cutoff of 400 eV and no dipole correction. It has Γ alone, Gaussian smearing of 0.08 eV, whose free energy it follows, and the PAW files F, Mg and O.", "search": "The kicked atoms are given one common velocity, and the rest start still, at 0 K. Velocity Verlet moves them on VASP's forces, with no thermostat and a time step that keeps each move under about 0.1 Å. As bonds stretch, the electrons are solved again from spin-polarised starts, and a lower state is taken. A trial near the threshold then goes back to about where that state became the lower. The energy that it still gains is added to the outward motion of the kicked atoms and their ligands. A trial ends once the leading atom has turned back, or has come clear, with whatever it carries, by 2.5 Å more than the covalent radii's sum and at least 4 Å, or by 0.8 Å less once it's over the whole slab and pulled by under 0.2 eV/Å. One that does neither in 1.6 ps or 700 steps, or that nears the slab's next image, counts as not leaving. One that is clear counts as leaving if it has energy to spare. That is its kinetic energy along the normal, less the binding that remains and the numerical drift of the total energy, of which a hot molecule, or one with atoms that weren't kicked, is charged only its rise's share. The binding comes from the slab and the fragment calculated apart, each neutral and as it stands. Kicks are tried until one that takes it off and one that doesn't lie within 6%. That assumes that a stronger kick never does less, which can fail where the atom runs into others or can take them with it. Where that seemed likely, a weaker kick was tried too.", "limits": "This is one site and one direction, and counts only the first flight. What leaves is taken to be neutral, and the electrons stay in their lowest state that was found. Their total spin is free to change, which a real flight may be too quick for, and would then cost more. There are no vibrations, which would spread the threshold, and no spin–orbit coupling, which would lower it for a heavy open-shell atom. It isn't the ion energy at which sputtering begins, since an ion passes on only part of its energy, and that has to be turned outwards.", "check_against_measurements": "Three thresholds in r²SCAN were checked against electron-beam damage. A threshold's largest part is the energy to free an atom, which was checked by 24 elements' cohesive energies, without zero-point or spin–orbit terms. In r²SCAN those are a mean of 0.36 eV (6%) off, and the differences between elements 0.51 eV (25%), of which 94% have the right sign. The three thresholds meet the marks that were set beforehand, and those differences miss theirs, of 20%. Neither check has a surface of this sort, so it's unchecked.", "slab": "Mg₄₈F₂₄O₃₆, over 141 Å². The slab was cut from the bulk crystal, with 3 planes, of which the lowest is held. Its back is bare and relaxed. The modified layer is the lowest, in r²SCAN+rVV10 in our DFT code, of those that learned potentials proposed after 27,425 trial structures. A plasma leaves a layer that is less ordered, and often thicker. Its lattice is r²SCAN+rVV10's, from our DFT code. Its free atoms were relaxed in r²SCAN in VASP, to a largest force of 0.04 eV/Å.", "threshold_in_r²SCAN": {"eV": 10.9, "between_eV": [10.85, 11.25], "found": "where the spare energy vanishes, by interpolation", "the_Mg_leaves_just_above_it_as": "MgF₂"}, "the_kicked_atoms": {"about": "In r²SCAN, before the kick. Bonds are judged by distance, up to 1.25 times the covalent radii's sum, but none is counted between a compound's cations, and only one for an H on a non-metal. Bader's charges scatter by about 0.1 e between like atoms.", "kicked_mass_Da": 100.3, "depth_of_the_Mg_under_the_highest_atom_Å": 0.0, "bonds_to_the_rest_Å": {"Mg–O": [2.04], "F–Mg": [1.9, 1.9, 1.98, 1.98, 2.1, 2.1]}, "bonds_within_the_group_Å": {"Mg–F": [1.89, 1.89, 2.1, 2.1]}, "Bader_charges_e": {"the_kicked_Mg": 1.71, "the_whole_group": -1.75, "mean_of_the_atoms_that_hold_it": {"Mg": 1.7, "O": -1.65}}, "the_slab's_gap_on_these_k_points_eV": 4.46}, "frozen_removal_energy": {"about": "The energy to take the kicked atoms far away with every atom frozen, theirs and the slab's, as single points on the r²SCAN structure. The slab and the free atoms are each neutral, and each the lowest that a few starting spins led to. The other methods start from r²SCAN's electronic states, and only rVV10 has long-range dispersion. Nothing relaxes, so it's more than a desorption energy.", "eV": {"r²SCAN": 18.42, "r²SCAN+rVV10": 18.91, "PBEsol": 17.32, "RPBE": 15.92, "HSE06": 18.61}, "the_methods": "agree that it costs energy", "spread_eV": 2.99, "spread_%_of_r²SCAN's": 16.2, "moments_in_r²SCAN_μB": {"free MgF₄": 0, "the slab that is left": 0.0}}, "trials_in_r²SCAN": [{"kick_eV": 10.85, "outcome": "MgF₂ comes clear, but would fall back", "kicked_atoms_that_the_Mg_left_behind": ["F", "F"], "after_fs": 238, "steps_calculated": 86, "highest_rise_of_the_group's_centre_Å": 3.49, "kinetic_energy_along_the_normal_eV": 0.24, "binding_that_remains_eV": 0.29, "spare_eV": -0.03, "drift_of_the_total_energy_%_of_the_kick": -0.5}, {"kick_eV": 11.25, "outcome": "MgF₂ leaves", "kicked_atoms_that_the_Mg_left_behind": ["F", "F"], "after_fs": 216, "steps_calculated": 79, "highest_rise_of_the_group's_centre_Å": 3.73, "kinetic_energy_along_the_normal_eV": 0.45, "binding_that_remains_eV": 0.18, "spare_eV": 0.31, "drift_of_the_total_energy_%_of_the_kick": -0.7}, {"kick_eV": 11.66, "outcome": "MgF₂ leaves", "kicked_atoms_that_the_Mg_left_behind": ["F", "F"], "after_fs": 205, "steps_calculated": 76, "highest_rise_of_the_group's_centre_Å": 4.21, "kinetic_energy_along_the_normal_eV": 0.64, "binding_that_remains_eV": 0.08, "spare_eV": 0.64, "drift_of_the_total_energy_%_of_the_kick": -1.0}, {"kick_eV": 12.53, "outcome": "MgF₂ leaves", "kicked_atoms_that_the_Mg_left_behind": ["F", "F"], "after_fs": 178, "steps_calculated": 68, "highest_rise_of_the_group's_centre_Å": 4.39, "kinetic_energy_along_the_normal_eV": 1.01, "binding_that_remains_eV": 0.21, "spare_eV": 0.91, "drift_of_the_total_energy_%_of_the_kick": -1.1}, {"kick_eV": 20.89, "outcome": "MgF₂ leaves", "kicked_atoms_that_the_Mg_left_behind": ["F", "F"], "after_fs": 98, "steps_calculated": 58, "highest_rise_of_the_group's_centre_Å": 4.07, "kinetic_energy_along_the_normal_eV": 5.14, "binding_that_remains_eV": 0.32, "spare_eV": 4.98, "drift_of_the_total_energy_%_of_the_kick": -0.9}, {"kick_eV": 26.08, "outcome": "MgF₂ leaves", "kicked_atoms_that_the_Mg_left_behind": ["F", "F"], "after_fs": 121, "steps_calculated": 83, "highest_rise_of_the_group's_centre_Å": 6.09, "kinetic_energy_along_the_normal_eV": 7.42, "binding_that_remains_eV": 0.99, "spare_eV": 6.4, "drift_of_the_total_energy_%_of_the_kick": 0.2}], "the_slowest_flight_that_left": {"about": "In r²SCAN, after the kick of 11.25 eV. The rise, the kinetic energy and the pull are along the normal, for the centre of mass of the kicked atoms with any ligands that hung on them, less any that have broken away. Their moment is that within the PAW spheres, which hold only part of it.", "columns": ["fs", "rise_Å", "kinetic_energy_eV", "the_cell's_potential_energy_eV", "pull_back_eV_per_Å", "moment_μB"], "rows": [[12.87, 0.57, 8.6, 2.54, 6.16, 0.0], [25.16, 1.03, 5.97, 4.7, 5.35, 0.0], [42.96, 1.55, 3.36, 6.72, 4.53, 0.0], [65.77, 2.02, 1.4, 8.06, 2.98, 0.0], [95.77, 2.5, 1.3, 8.54, 2.41, 0.0], [146.77, 3.03, 0.64, 8.84, -0.25, 0.0], [191.76, 3.5, 0.38, 9.06, -1.66, 0.0]], "hardest_pull_eV_per_Å": 6.16, "at_a_rise_of_Å": 0.57, "as_MgF₂_comes_clear": {"angle_from_the_normal_deg": 15, "kinetic_energy_of_its_sideways_motion_eV": 0.03, "kinetic_energy_of_its_rotation_and_vibration_eV": 0.2, "kinetic_energy_of_the_slab_eV": 2.0, "largest_move_of_an_atom_of_the_slab_Å": 4.02}}, "tests_of_the_method": {"The frozen removal energy in r²SCAN on a shifted 2×2 mesh": {"eV": 18.8, "difference_eV": 0.38, "difference_%": 2.1}}, "structure": {"about": "In Å, with atoms counted from 0.", "cell": [[11.866, 0.0, 0.0], [0.0, 11.866, 0.0], [0.0, 0.0, 20.3]], "symbols": ["Mg", "Mg", "Mg", "Mg", "Mg", "Mg", "Mg", "Mg", "Mg", "Mg", "Mg", "Mg", "Mg", "Mg", "Mg", "Mg", "O", "O", "O", "O", "O", "O", "O", "O", "O", "O", "O", "O", "O", "O", "O", "O", "Mg", "Mg", "Mg", "Mg", "O", "O", "O", "O", "Mg", "Mg", "Mg", "Mg", "O", "F", "F", "F", "F", "F", "F", "Mg", "Mg", "Mg", "Mg", "O", "O", "O", "O", "Mg", "Mg", "Mg", "Mg", "O", "F", "F", "F", "F", "Mg", "Mg", "Mg", "Mg", "O", "O", "O", "O", "Mg", "Mg", "Mg", "Mg", "O", "F", "F", "F", "F", "F", "F", "Mg", "Mg", "Mg", "Mg", "O", "O", "O", "O", "Mg", "Mg", "Mg", "Mg", "O", "F", "F", "F", "F", "F", "F", "F", "F"], "positions": [[11.847, 11.859, 2.04], [11.847, 2.96, 2.04], [11.847, 5.926, 2.04], [11.847, 8.892, 2.04], [2.948, 11.859, 2.04], [2.948, 2.96, 2.04], [2.948, 5.926, 2.04], [2.948, 8.892, 2.04], [5.915, 11.859, 2.04], [5.915, 2.96, 2.04], [5.915, 5.926, 2.04], [5.915, 8.892, 2.04], [8.881, 11.859, 2.04], [8.881, 2.96, 2.04], [8.881, 5.926, 2.04], [8.881, 8.892, 2.04], [1.464, 1.476, 2.0], [1.464, 4.442, 2.0], [1.464, 7.408, 2.0], [1.464, 10.375, 2.0], [4.431, 1.476, 2.0], [4.431, 4.442, 2.0], [4.431, 7.408, 2.0], [4.431, 10.375, 2.0], [7.397, 1.476, 2.0], [7.397, 4.442, 2.0], [7.397, 7.408, 2.0], [7.397, 10.375, 2.0], [10.364, 1.476, 2.0], [10.364, 4.442, 2.0], [10.364, 7.408, 2.0], [10.364, 10.375, 2.0], [1.465, 1.477, 4.108], [1.516, 4.391, 4.082], [1.465, 7.409, 4.16], [1.413, 10.427, 4.083], [11.847, 11.859, 4.026], [11.86, 2.946, 4.208], [11.849, 5.926, 4.148], [11.834, 8.905, 4.209], [8.978, 11.759, 6.354], [10.363, 4.442, 8.275], [11.847, 5.926, 6.215], [11.746, 8.991, 6.355], [1.465, 7.409, 6.238], [10.428, 7.34, 6.121], [11.693, 3.107, 8.221], [10.364, 10.376, 6.139], [10.296, 13.408, 6.121], [9.026, 5.77, 8.222], [11.847, 5.924, 8.191], [4.432, 4.443, 4.108], [4.482, 7.358, 4.082], [4.432, 10.376, 4.16], [4.379, 13.393, 4.083], [14.814, 14.826, 4.026], [14.827, 5.913, 4.208], [14.815, 8.893, 4.148], [14.801, 11.871, 4.209], [11.945, 14.726, 6.354], [13.329, 7.408, 8.275], [14.814, 8.893, 6.215], [14.713, 11.958, 6.355], [4.431, 10.376, 6.238], [13.395, 10.306, 6.121], [13.331, 13.342, 6.139], [13.262, 16.374, 6.121], [14.813, 8.891, 8.191], [7.398, 7.409, 4.108], [7.448, 10.324, 4.082], [7.398, 13.342, 4.16], [7.346, 16.359, 4.083], [17.78, 17.792, 4.026], [17.793, 8.879, 4.208], [17.781, 11.859, 4.148], [17.767, 14.838, 4.209], [14.911, 17.692, 6.354], [16.295, 10.374, 8.275], [17.78, 11.859, 6.215], [17.679, 14.924, 6.355], [7.398, 13.342, 6.238], [16.361, 13.273, 6.121], [17.626, 9.04, 8.221], [16.297, 16.309, 6.139], [16.228, 19.341, 6.121], [14.958, 11.703, 8.222], [17.78, 11.857, 8.191], [10.365, 10.376, 4.108], [10.415, 13.291, 4.082], [10.365, 16.309, 4.16], [10.312, 19.326, 4.083], [20.747, 20.758, 4.026], [20.76, 11.846, 4.209], [20.748, 14.826, 4.148], [20.733, 17.804, 4.209], [17.878, 20.658, 6.354], [19.262, 13.341, 8.275], [20.747, 14.825, 6.215], [20.646, 17.89, 6.355], [10.364, 16.308, 6.238], [19.328, 16.239, 6.121], [19.264, 19.275, 6.139], [19.195, 22.307, 6.121], [17.924, 14.669, 8.222], [14.659, 6.073, 8.221], [20.592, 12.006, 8.221], [11.992, 8.737, 8.222], [8.881, 2.958, 8.191]], "held_atoms": [0, 1, 2, 3, 4, 5, 6, 7, 8, 9, 10, 11, 12, 13, 14, 15, 16, 17, 18, 19, 20, 21, 22, 23, 24, 25, 26, 27, 28, 29, 30, 31], "kicked_atoms": [41, 46, 49, 107, 50], "direction_of_the_kick": [0, 0, 1], "moves_of_over_0.2_Å_by_the_end_of_the_trial_at_11.25_eV": {"Mg 41": [0.24, 0.29, 3.85], "F 46": [-0.15, 0.14, 4.09], "F 49": [0.11, -0.05, 4.08], "F 50": [1.48, 1.52, 2.87], "Mg 60": [0.17, 0.2, 0.86], "F 86": [-0.1, -0.1, 0.14], "Mg 96": [-0.3, -0.28, 0.95], "F 103": [0.3, -0.03, 0.1], "F 104": [-0.4, -0.05, 0.09], "F 105": [-0.04, 0.33, 0.1], "F 106": [-0.07, -0.38, 0.08], "F 107": [-1.97, -1.94, 2.93]}}, "run_times": ["r²SCAN relaxation in VASP (108 atoms): 453 s on 32 vCPUs (Intel Xeon).", "single point in VASP (r²SCAN), 10 runs (103 to 108 atoms): 71 to 435 s each on 32 vCPUs (AMD EPYC, Intel Xeon).", "single points of a free atom or molecule in VASP, in several spin states (r²SCAN), 7 runs (3 to 5 atoms): 75 to 176 s each on 16 vCPUs (AMD EPYC, Intel Xeon).", "a leg of a r²SCAN trajectory in VASP, 12 runs (108 atoms): 251 to 4,694 s each on 32 vCPUs (AMD EPYC, Intel Xeon).", "single points in VASP (r²SCAN, r²SCAN+rVV10, PBEsol, RPBE), 2 runs (103 to 108 atoms): 121 to 158 s each on 32 vCPUs (AMD EPYC, Intel Xeon).", "single points of a free atom or molecule in VASP, in several spin states (r²SCAN, r²SCAN+rVV10, PBEsol, RPBE) (5 atoms): 255 s on 16 vCPUs (Intel Xeon).", "r²SCAN single point in VASP, with Bader's charges by critic2 (108 atoms): 241 s on 32 vCPUs (AMD EPYC).", "single points in VASP (r²SCAN, HSE06), 2 runs (103 to 108 atoms): 324 to 464 s each on 32 vCPUs (AMD EPYC, Intel Xeon).", "single points of a free atom or molecule in VASP, in several spin states (r²SCAN, HSE06) (5 atoms): 208 s on 16 vCPUs (Intel Xeon)."]}